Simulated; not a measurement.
{"formula": "Ga2P3O9F3", "space_group": "P6_3/m", "property": "Seebeck coefficient against doping and temperature", "of": {"carriers": "holes"}, "method": {"name": "Boltzmann equation at a constant relaxation time, on HSE06's bands with spin–orbit coupling, as our own script fitted them to its levels and r²SCAN's", "program": "The DFT code and BoltzTraP2 26.3.1", "known_error": "In our only tests with gaps over 1 eV in r²SCAN, on three oxides and TiCoSb, whose gaps reach 2.2 eV, it fell short of all 14 measured coefficients, typically by a third."}, "notes": ["BoltzTraP2 interpolated the bands from 42 k-points that symmetry leaves distinct, and misses further points near the edges by about 2 meV.", "Each mass is that of one parabolic band with as many holes and the same conductivity or Seebeck coefficient.", "The values without an axis are for grains of all orientations side by side.", "While one sign of carrier conducts, the coefficient depends on how the relaxation time changes with energy, and not on its length. The second set of values has scattering in proportion to the density of states, which in doped crystals missed measurements by more, nearly always falling short, and sometimes had the wrong sign.", "Doping only moves the Fermi level in the static crystal's bands, which is crude at 10²¹ per cm³. Phonon drag and polarons are left out, and whether the crystal can be so doped or so heated isn't calculated.", "The remaining notes are on the crystal's structure and ground state.", "The gap in r²SCAN is typically 20 to 30% too narrow, by our tests."], "caution": "Some of these results are doubtful; see the notes after them.", "structure": {"cell": {"a": 8.246, "c": 7.247}, "sites": [["Ga", "4f", "1/3", "2/3", 0.0495], ["P", "6h", 0.3742, 0.0435, 0.25], ["O", "6h", 0.1381, 0.5226, 0.25], ["O", "12i", 0.1533, 0.7039, 0.5744], ["F", "6h", 0.0253, 0.1893, 0.25]], "relaxed_in": "r²SCAN", "starting_structure": "a guess, made by putting other elements into another crystal's structure, and relaxing or resizing it with learned potentials"}, "values": {"net_doping_per_cm3": [1e+18, 1e+19, 1e+20, 1e+21], "seebeck_coefficient_microvolt_per_K": {"300 K": [788, 589, 391, 193], "600 K": [847, 648, 450, 252], "900 K": [884, 686, 488, 290]}, "seebeck_coefficient_with_scattering_by_density_of_states_microvolt_per_K": {"300 K": [760, 561, 363, 168], "600 K": [861, 663, 465, 272], "900 K": [934, 735, 537, 343]}, "seebeck_coefficient_by_axis_microvolt_per_K": {"a": {"300 K": [809, 611, 413, 219], "600 K": [880, 682, 483, 286], "900 K": [906, 708, 510, 311]}, "c": {"300 K": [782, 583, 385, 185], "600 K": [834, 635, 437, 238], "900 K": [874, 676, 478, 280]}}, "conductivity_over_relaxation_time_1e18_per_ohm_m_s": {"300 K": [0.0014, 0.014, 0.14, 1.3], "600 K": [0.00081, 0.0081, 0.081, 0.76], "900 K": [0.00062, 0.0062, 0.062, 0.59]}, "conductivity_over_relaxation_time_by_axis_1e18_per_ohm_m_s": {"a": {"300 K": [0.00048, 0.0048, 0.047, 0.44], "600 K": [0.00035, 0.0035, 0.035, 0.34], "900 K": [0.0003, 0.003, 0.03, 0.3]}, "c": {"300 K": [0.0033, 0.033, 0.33, 2.9], "600 K": [0.0017, 0.017, 0.17, 1.6], "900 K": [0.0013, 0.013, 0.12, 1.2]}}, "fermi_level_below_the_valence_band_top_eV": {"300 K": [-0.19, -0.14, -0.08, -0.01], "600 K": [-0.44, -0.32, -0.2, -0.07], "900 K": [-0.69, -0.51, -0.33, -0.15]}, "conductivity_mass_in_electron_masses": {"300 K": [20, 20, 20, 22], "600 K": [35, 35, 35, 37], "900 K": [46, 46, 46, 47]}, "seebeck_mass_in_electron_masses": {"300 K": [9.8, 9.8, 9.7, 9.0], "600 K": [7.7, 7.7, 7.7, 7.5], "900 K": [6.9, 6.9, 6.9, 6.8]}, "highest_power_factor_over_relaxation_time_1e10_W_per_m_K2_s": {"300 K": 4.7, "600 K": 4.8, "900 K": 5.0}, "doping_at_that_power_factor_per_cm3": {"300 K": 1e+21, "600 K": 1e+21, "900 K": 1e+21}, "seebeck_coefficient_at_that_power_factor_microvolt_per_K": {"300 K": 193, "600 K": 252, "900 K": 290}, "gap_of_these_bands_eV": 7.16}, "ground_state": {"method": "r²SCAN", "program": "dft", "energy_above_hull_meV_per_atom": 0, "magnetic_order": "none"}, "notes_on_the_results": {"notes": ["The holes are so heavy that they may hop rather than move in bands, which the calculation assumes.", "The bands are r²SCAN's, corrected by a fit to HSE06's own levels at 34 k-points. Near the edges the fit misses a point that is left out of it by about 1 meV, on average.", "The bands have a gap of 7.16 eV, against a gap of 5.94 eV in r²SCAN with spin–orbit coupling.", "Within 0.3 eV of their top, the valence bands have maxima at K (one valley), at M (one valley, 0.03 eV lower), at K (2 valleys, 0.07 eV lower), at L (one valley, 0.12 eV lower) and further off at other points. Valleys with a barrier of under 15 meV between them count as one.", "The highest power factor is sought among the dopings of 10¹⁷ to 10²¹ per cm³ that give the coefficient the carriers' own sign, and leave the Fermi level within 0.5 eV of the gap. At 300, 600 and 900 K it is still rising at one of those limits."]}, "run_times": {"this_property": ["r²SCAN+SOC single point with band energies, 4 runs (34 atoms, 36 k-points): from 17 s (bands at 15 k-points) to 1.8 min (bands at 51 k-points) on 16 vCPUs, summing to 2.9 min.", "Gaussian-process model of a hybrid's correction to the bands, 3 runs: 1 to 2 s each on 4 vCPUs (AMD EPYC), summing to 5 s.", "HSE06+SOC single point with band energies, 5 runs (34 atoms, 12 k-points, bands at 6 k-points, light settings): 3.0 to 6.0 min each on 32 vCPUs (Intel Xeon), summing to 20 min.", "BoltzTraP2, band interpolation and Boltzmann transport (34 atoms, 19 bands, 42 irreducible k-points): 8 s on 4 vCPUs (AMD EPYC).", "BoltzTraP2, band interpolation and search for valleys (34 atoms, 19 bands, 42 irreducible k-points): 3 s on 4 vCPUs (AMD EPYC).", "Together these used 12 vCPU-hours."]}}